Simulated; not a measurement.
{"formula": "Mg3Nb2O8", "space_group": "Cmce", "property": "point defect", "of": {"defect": "Al on Mg's site", "site": ["Mg", "8e", 0.25, 0.1305, 0.25]}, "method": {"name": "HSE06 supercell at one k-point, with the atoms held where r²SCAN left them after a search in PBEsol, and corrected for its size", "program": "VASP 6.6.1, with our DFT code for the band gap and the permittivities, and pydefect 0.10.1 for the correction"}, "notes": ["This Al has its usual valence at a charge of +1, so at −2 the last electrons may be trapped on the host's atoms beside it. Only the nearest neighbours are listed, so longer bonds may be left out.", "The remaining notes are on the crystal's structure and ground state.", "In a wide-gap oxide of Ti, V, Nb, Ta, Mo or W, the gap in r²SCAN is typically 0 to 15% below the measured edge of absorption, by our tests."], "caution": "Some of these results are doubtful; see the notes after them.", "values": {"host_band_gap_eV": 6.11, "stable_charges": null, "transition_levels": [{"charges": "+1/0", "above_valence_band_eV": 5.06, "below_conduction_band_eV": 1.05}, {"charges": "0/-1", "above_valence_band_eV": 5.57, "below_conduction_band_eV": 0.54}, {"charges": "-1/-2", "above_valence_band_eV": null, "below_conduction_band_eV": null}]}, "structure": {"cell": {"a": 6.124, "b": 11.861, "c": 8.574}, "sites": [["Mg", "4a", 0, 0, 0], ["Mg", "8e", 0.25, 0.1305, 0.25], ["Nb", "8f", 0, 0.1246, 0.6176], ["O", "8f", 0, 0.0012, 0.2423], ["O", "8f", 0, 0.2434, 0.2322], ["O", "16g", 0.2418, 0.1162, 0.4917]], "relaxed_in": "r²SCAN", "starting_structure": "a guess, made by putting other elements into another crystal's structure, and relaxing or resizing it with learned potentials"}, "ground_state": {"method": "r²SCAN", "program": "our DFT code", "energy_above_hull_meV_per_atom": 46, "magnetic_order": "none"}, "notes_on_the_results": {"notes": ["Charges from +1 to −3 were calculated, in a supercell of 78 atoms whose images lie 10.5 Å apart. There, at one mean-value k-point, away from Γ, VASP relaxed 21 defect structures with PBEsol, and then, with r²SCAN, the best at each charge that the defect held. A relaxation stops, often at its first step in the second functional, once it is predicted to gain under 4 meV more in the first or 8 meV in the second, and that gain is counted. One that runs out of steps may have up to 50 meV left. The size correction (after Kumagai and Oba) uses a static permittivity of 8.1 to 9.1 by axis. Of two sites it is on the one that is lowest at a charge of +1, by 0.04 eV in PBEsol. Its other charges were started only there, and on another site its levels may differ.", "VASP then ran HSE06 on five of the defect's structures and on the perfect cell, with the atoms held. Those are the states that were stable in r²SCAN or might become so, and the hybrid hasn't tested any other charge. The valence-band top is the perfect cell's highest level, moved by r²SCAN's step from its k-point to the true top, and the gap of 6.1 eV is HSE06's by our DFT code.", "The study in r²SCAN has these doubts. At a charge of −2, but for the move of the conduction-band bottom to HSE06's, electrons are bound hardly more deeply than in the perfect crystal, if at all, and may lie on the host. So that charge isn't counted. Whether a charge more negative than −1 is stable isn't known, since that turns on an energy that this method can't give. The hybrid ran only on its structures, so a level beside a charge of −2 isn't settled here either.", "As the Fermi level rises through the gap, the defect's charge seems to go from +1 to 0, then −1, then −2. (+1/0) lies 5.06 eV above the valence-band top and 1.05 eV below the conduction-band bottom. (0/−1) lies 5.57 eV above the valence-band top and 0.54 eV below the conduction-band bottom. (−1/−2) isn't settled, and came out 5.79 eV above the valence-band top and 0.32 eV below the conduction-band bottom.", "Counting from the valence-band top, the study from r²SCAN's energies, in the same gap, has (+1/0) at 5.05 eV; (0/−1) at 5.47 eV; (−1/−2) at 5.81 eV. Not all of that study's levels are settled.", "At a charge of +1, it has 6 O at 1.89 to 2.00 Å, where Mg had 6 O at 2.04 to 2.17 Å. At a charge of 0, with one unpaired electron and 79% of the atoms' spin on one Nb, it has 6 O at 1.86 to 2.02 Å, where Mg had 6 O at 2.04 to 2.17 Å. At a charge of −1, it has 6 O at 1.83 to 2.03 Å, where Mg had 6 O at 2.04 to 2.17 Å, and one O atom has moved 0.7 Å off its site. At a charge of −2, with one unpaired electron and 81% of the atoms' spin on one Nb, it has 6 O at 1.85 to 1.99 Å, where Mg had 6 O at 2.04 to 2.17 Å, and 2 O atoms have moved 0.6 to 0.7 Å off their sites.", "In the study in r²SCAN, the last electron at a charge of −1 is bound hardly more deeply, if at all, than one that traps itself in the perfect crystal, which gains 0.91 eV with its self-interaction avoided. So it may belong or pass to the host, and that charge may not be stable. In such a compound of Nb, HSE06's gap may be too wide as well as too narrow, and the levels' depths err with it."], "on_the_method": {"known_error": "Twenty donors' levels were 0.13 eV from measured ones on average, but the eight deeper than 0.1 eV were 0.3 off and the worst 1.2."}}, "run_times": {"this_property": ["Our DFT code, r²SCAN single point (26 atoms, 45 k-points): 11 s on 4 vCPUs (Intel Xeon).", "Our DFT code, HSE06 single point with band energies (26 atoms, 3×3×3 k-mesh, bands at 4 k-points): 2.0 min on 16 vCPUs (Intel Xeon).", "Our DFT code, r²SCAN single point with band energies (26 atoms, 90 k-points, bands at 4 k-points): 23 s on 4 vCPUs (Intel Xeon).", "Our DFT code, r²SCAN DFPT Γ-point phonons, permittivity and Born charges with their ground state (26 atoms, 45 k-points, further k-points of its own for the field's response): 55 s on 16 vCPUs (AMD EPYC).", "pydefect, finite-size charge corrections, 26 runs: 2 to 3 s each on 4 vCPUs, summing to 61 s.", "Its runs, timed or not, include those on the perfect crystal, and the semilocal search for the defect's structures."]}}